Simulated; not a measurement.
{"formula": "Li4IrCuGe2", "space_group": "P-4m2", "property": "band gap", "method": {"name": "HSE06, without phonons or spin–orbit coupling", "program": "dft", "known_error": "In our tests HSE06 closed several narrow gaps, of up to 0.3 eV, and an optical one of 0.75 eV. A zero can also be false where the real crystal has a lower symmetry."}, "structure": {"cell": {"a": 4.221, "c": 5.841}, "sites": [["Li", "1a", 0, 0, 0], ["Li", "1c", 0.5, 0.5, 0.5], ["Li", "2g", 0, 0.5, 0.2607], ["Ir", "1b", 0.5, 0.5, 0], ["Cu", "1d", 0, 0, 0.5], ["Ge", "2g", 0, 0.5, 0.7601]], "relaxed_in": "r²SCAN", "starting_structure": "a calculated one from the Open Quantum Materials Database"}, "values": {"band_gap_eV": 0.0, "band_gap_with_spin_orbit_eV": null}, "ground_state": {"method": "r²SCAN", "program": "dft", "energy_above_hull_meV_per_atom": 26, "band_gap_eV": 0.0, "band_gap_with_spin_orbit_eV": 0.0, "magnetic_order": "none"}, "notes_on_the_results": {"notes": ["HSE06 with spin–orbit coupling wasn't run, since so plain a metal would have no gap with it either."]}, "run_times": {"this_property": ["HSE06 single point with band energies (8 atoms, 245 k-points, bands at 4 k-points): 33 s on 16 vCPUs (Intel Xeon)."]}}